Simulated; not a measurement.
{"formula": "Ta6Nb3Pt", "space_group": "P2_1/m", "property": "electric field gradients and quadrupole couplings", "method": {"name": "r²SCAN", "program": "dft", "known_error": "These runs use's own PAW data, which differ from the ground state's."}, "notes": ["The gradients are for atoms at rest. Vzz is the tensor's principal value of largest size. A coupling is the size of eQVzz/h, for the isotope's tabulated quadrupole moment Q (Stone, IAEA, INDC(NDS)-0833, 2021). A site's number counts its element's sites in the structure's order.", "Spin–orbit coupling is left out, which can move the gradients at and beside Ta and Pt. In our tests it moved some heavy elements' by next to nothing, and Bi's in Bi₂Se₃ by over half.", "We haven't compared a gradient at Pt with measurement, so the known error doesn't cover it."], "caution": "Some of these results are doubtful; see the notes after them.", "values": {"sites": {"Ta1": {"Vzz_1e21_V_per_m2": -2.26, "asymmetry": 0.13, "isotope": "181Ta", "quadrupole_coupling_size_MHz": 173, "highest_NQR_line_MHz": 37.1}, "Ta2": {"Vzz_1e21_V_per_m2": -5.4, "asymmetry": 0.78, "isotope": "181Ta", "quadrupole_coupling_size_MHz": 414, "highest_NQR_line_MHz": 82.8}, "Ta3": {"Vzz_1e21_V_per_m2": -18.3, "asymmetry": 0.15, "isotope": "181Ta", "quadrupole_coupling_size_MHz": 1405, "highest_NQR_line_MHz": 300}, "Ta4": {"Vzz_1e21_V_per_m2": 5.2, "asymmetry": 0.72, "isotope": "181Ta", "quadrupole_coupling_size_MHz": 399, "highest_NQR_line_MHz": 80.7}, "Ta5": {"Vzz_1e21_V_per_m2": 3.5, "asymmetry": 0.8, "isotope": "181Ta", "quadrupole_coupling_size_MHz": 269, "highest_NQR_line_MHz": 53.6}, "Ta6": {"Vzz_1e21_V_per_m2": 4.86, "asymmetry": 0.95, "isotope": "181Ta", "quadrupole_coupling_size_MHz": 373, "highest_NQR_line_MHz": 72.0}, "Nb1": {"Vzz_1e21_V_per_m2": 5.65, "asymmetry": 0.37, "isotope": "93Nb", "quadrupole_coupling_size_MHz": 43.8, "highest_NQR_line_MHz": 7.21}, "Nb2": {"Vzz_1e21_V_per_m2": 1.11, "asymmetry": 1.0, "isotope": "93Nb", "quadrupole_coupling_size_MHz": 8.58, "highest_NQR_line_MHz": 1.31}, "Nb3": {"Vzz_1e21_V_per_m2": 5.27, "asymmetry": 0.09, "isotope": "93Nb", "quadrupole_coupling_size_MHz": 40.8, "highest_NQR_line_MHz": 6.8}, "Pt": {"Vzz_1e21_V_per_m2": 8.76, "asymmetry": 0.05, "Vzz_axis": "at 38° to its shortest bond (to Ta)"}}}, "structure": {"cell": {"a": 7.986, "b": 4.694, "c": 9.858, "beta": 107.03}, "sites": [["Ta", "2e", 0.0432, 0.25, 0.3954], ["Ta", "2e", 0.2599, 0.25, 1.0003], ["Ta", "2e", 0.3456, 0.25, 0.3007], ["Ta", "2e", 0.4491, 0.25, 0.5962], ["Ta", "2e", 0.6415, 0.25, 0.1904], ["Ta", "2e", 0.8627, 0.25, 0.8028], ["Nb", "2e", 0.1592, 0.25, 0.703], ["Nb", "2e", 0.7468, 0.25, 0.4983], ["Nb", "2e", 0.9466, 0.25, 0.0974], ["Pt", "2e", 0.5618, 0.25, 0.8835]], "relaxed_in": "r²SCAN", "starting_structure": "a calculated one from the Alexandria database"}, "ground_state": {"method": "r²SCAN", "program": "dft", "energy_above_hull_meV_per_atom": 40, "magnetic_order": "none"}, "notes_on_the_results": {"notes": ["By Löwdin's projections in the DFT code, Pt's d orbitals hold 8.76 electrons, and dxy + dx²−y² − (dxz + dyz)/2 − dz² is −0.04, with z along the axis of Vzz. These counts move charge from anions to cations, so they compare only between sites with like neighbours, and to about 0.03 electron. A positive imbalance makes Vzz more positive, but uneven p orbitals, which aren't counted, often outweigh it.", "The gradient at Pt is what is left of large parts that cancel.", "At Ta1, Ta2, Ta3, Ta4, Ta5, Ta6, Nb1, Nb2 and Nb3, a coarser mesh of k-points may change the gradient by up to a quarter, or by 0.04 × 10²¹ V/m² where it is small.", "Where the asymmetry is near 1, Vzz's sign and axis say little."]}, "run_times": {"this_property": ["r²SCAN single point with electric field gradients (20 atoms, 540 k-points): 69 s on 16 vCPUs (Intel Xeon).", "r²SCAN single point with electric field gradients on a coarser k-mesh as a check (20 atoms, 270 k-points): 4.3 min on 4 vCPUs (Intel Xeon).", "r²SCAN single point (20 atoms, 270 k-points): 53 s on 16 vCPUs (Intel Xeon).", "Together these used 50 vCPU-minutes."]}}